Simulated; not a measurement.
{"formula": "C18H20Au2N8", "space_group": "P-1", "property": "band gap", "method": {"name": "HSE06, without phonons or spin–orbit coupling, but for the values that name the coupling", "program": "dft", "known_error": ""}, "notes": ["The change that spin–orbit coupling makes to the gap is from HSE06 made self-consistent with it.", "Coordinates of k are in the reciprocal axes of the conventional cell."], "caution": "The crystal's structure or ground state is in some doubt; see the notes after the results.", "values": {"band_gap_eV": 3.82, "gap_type": "direct", "valence_top_at": "zone-boundary point k = (0, 0.5, 0)", "conduction_bottom_at": "zone-boundary point k = (0, 0.5, 0)", "least_direct_gap_eV": 3.82, "band_gap_with_spin_orbit_eV": 3.72, "least_direct_gap_with_spin_orbit_eV": 3.72}, "structure": {"cell": {"a": 6.813, "b": 6.831, "c": 10.79, "alpha": 93.93, "beta": 96.33, "gamma": 70.02}, "sites": [["Au", "2i", 0.2788, 0.0607, 0.4177], ["C", "2i", 0.045, 0.6458, 0.0851], ["C", "2i", 0.1088, 0.2045, 0.5552], ["C", "2i", 0.1438, 0.2995, 0.9888], ["C", "2i", 0.1893, 0.4448, 0.074], ["C", "2i", 0.2367, 0.8042, 0.8253], ["C", "2i", 0.2258, 0.6295, 0.7329], ["C", "2i", 0.3941, 0.9353, 0.2598], ["C", "2i", 0.3911, 0.3856, 0.1514], ["C", "2i", 0.5929, 0.4246, 0.3474], ["N", "2i", -0.0155, 0.2951, 0.6229], ["N", "2i", 0.3968, 0.4532, 0.2686], ["N", "2i", 0.4373, 0.8686, 0.1606], ["N", "2i", 0.439, 0.7349, 0.8993], ["H", "2i", 0.0826, 0.7587, 0.1498], ["H", "2i", 0.1142, 0.8421, 0.8889], ["H", "2i", 0.2579, 0.5407, 0.3038], ["H", "2i", 0.0782, 0.6763, 0.6738], ["H", "2i", 0.2553, 0.1433, 0.9826], ["H", "2i", 0.2208, 0.9453, 0.7766], ["H", "2i", 0.2348, 0.4926, 0.783], ["H", "2i", 0.4498, 0.7745, 0.9927], ["H", "2i", 0.5764, 0.57, 0.4011], ["H", "2i", 0.6167, 0.3011, 0.4132]], "relaxed_in": "r²SCAN+rVV10", "starting_structure": "a measured one from the Crystallography Open Database"}, "ground_state": {"method": "r²SCAN+rVV10", "program": "dft", "energy_above_hull_meV_per_atom": 196, "band_gap_eV": 3.07, "band_gap_with_spin_orbit_eV": 2.98, "magnetic_order": "none"}, "notes_on_the_results": {"notes": ["The remaining notes are on the crystal's structure and ground state.", "The crystal's relaxation moved far from the starting structure.", "Its volume ends 9% smaller and its cell's b ends 7% shorter than in the measured structure from which it began. The calculation leaves out thermal and zero-point expansion."]}, "run_times": {"this_property": ["HSE06 single point with band energies (48 atoms, 12 k-points, bands at 6 k-points): 47 s on 16 vCPUs (Intel Xeon).", "HSE06 single point (48 atoms, 12 k-points): 13 s on 16 vCPUs (Intel Xeon).", "HSE06+SOC single point (48 atoms, 12 k-points): 93 s on 16 vCPUs (Intel Xeon).", "Together these used 41 vCPU-minutes."]}}